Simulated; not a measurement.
{"formula": "MnO(SeO4)", "space_group": "C2/c", "property": "shifts of the vibrations at Γ with pressure", "method": {"name": "harmonic modes at Γ, from force constants by displacements in r²SCAN+U, in cells with 2% less and more volume, with the shape and atoms relaxed, in the same magnetic order", "program": "The DFT code, with our own scripts for the modes and their slopes", "known_error": "We haven't tested a magnet's slopes against measurement, but in 14 insulators without moments, half of 62 measured slopes, all under 10 cm⁻¹ per GPa, were met within 0.4."}, "notes": ["A Grüneisen parameter is −d ln ν/d ln V, and a slope is that times the frequency over the bulk modulus, both at zero pressure and 0 K.", "In our tests, two codes' Grüneisen parameters differed by up to 0.15 for lines above 170 cm⁻¹, and mostly by up to 0.4 for those from 90 to 150, and none under 90 was compared. For a line near 90 cm⁻¹ that pressure softens fast, they were −5.9 and −4.4.", "Polar modes are taken at their transverse frequencies.", "The cell's angles change too, so the axes' changes needn't add up to the volume's.", "The remaining notes are on the crystal's structure and ground state.", "In our tests on oxides, the gap in r²SCAN with a U missed measured ones by 0.5 eV on average, and was about as often too wide as too narrow.", "r²SCAN+U can choose the wrong magnetic order, or give one to a crystal that really has none."], "values": {"highest_mode_slope_cm-1_per_GPa": 5.7, "highest_mode_gruneisen_parameter": 0.49, "least_gruneisen_parameter_of_modes_from_50_cm-1": 0.1, "modes": [{"frequency_cm-1": 88, "symmetry": "Bg", "allowed_in": "Raman", "gruneisen_parameter": 1.7, "slope_cm-1_per_GPa": 1.9, "kinetic_energy_and_motion": "O 79%, Se 21%"}, {"frequency_cm-1": 144, "symmetry": "Bg", "allowed_in": "Raman", "gruneisen_parameter": 1.7, "slope_cm-1_per_GPa": 3.2, "kinetic_energy_and_motion": "O 67%, Se 33%"}, {"frequency_cm-1": 152, "symmetry": "Ag", "allowed_in": "Raman", "gruneisen_parameter": 1.6, "slope_cm-1_per_GPa": 3.2, "kinetic_energy_and_motion": "O 57%, Se 43%"}, {"frequency_cm-1": 156, "symmetry": "Bu", "allowed_in": "infrared", "gruneisen_parameter": 0.4, "slope_cm-1_per_GPa": 0.7, "kinetic_energy_and_motion": "O 61%, Mn 31%"}, {"frequency_cm-1": 161, "symmetry": "Au", "allowed_in": "infrared", "gruneisen_parameter": 0.1, "slope_cm-1_per_GPa": 0.2, "kinetic_energy_and_motion": "O 63%, Mn 35%"}, {"frequency_cm-1": 201, "symmetry": "Bg", "allowed_in": "Raman", "gruneisen_parameter": 0.49, "slope_cm-1_per_GPa": 1.3, "kinetic_energy_and_motion": "Se 62%, O 38%"}, {"frequency_cm-1": 213, "symmetry": "Bu", "allowed_in": "infrared", "gruneisen_parameter": 0.43, "slope_cm-1_per_GPa": 1.2, "kinetic_energy_and_motion": "O 57%, Mn 24%, Se 18%"}, {"frequency_cm-1": 234, "symmetry": "Ag", "allowed_in": "Raman", "gruneisen_parameter": 1.03, "slope_cm-1_per_GPa": 3.1, "kinetic_energy_and_motion": "O 82%, Se 18%"}, {"frequency_cm-1": 250, "symmetry": "Au", "allowed_in": "infrared", "gruneisen_parameter": 0.67, "slope_cm-1_per_GPa": 2.1, "kinetic_energy_and_motion": "O 65%, Mn 24%"}, {"frequency_cm-1": 255, "symmetry": "Au", "allowed_in": "infrared", "gruneisen_parameter": 1.16, "slope_cm-1_per_GPa": 3.8, "kinetic_energy_and_motion": "O 70%, Mn 26%"}, {"frequency_cm-1": 256, "symmetry": "Bu", "allowed_in": "infrared", "gruneisen_parameter": 0.61, "slope_cm-1_per_GPa": 2.0, "kinetic_energy_and_motion": "O 54%, Mn 42%"}, {"frequency_cm-1": 282, "symmetry": "Bu", "allowed_in": "infrared", "gruneisen_parameter": 0.59, "slope_cm-1_per_GPa": 2.1, "kinetic_energy_and_motion": "O 48%, Mn 36%, Se 16%"}, {"frequency_cm-1": 292, "symmetry": "Bu", "allowed_in": "infrared", "gruneisen_parameter": 0.8, "slope_cm-1_per_GPa": 3.0, "kinetic_energy_and_motion": "Mn 43%, O 40%, Se 17%"}, {"frequency_cm-1": 309, "symmetry": "Bg", "allowed_in": "Raman", "gruneisen_parameter": 0.83, "slope_cm-1_per_GPa": 3.3, "kinetic_energy_and_motion": "O 93%"}, {"frequency_cm-1": 315, "symmetry": "Ag", "allowed_in": "Raman", "gruneisen_parameter": 0.93, "slope_cm-1_per_GPa": 3.8, "kinetic_energy_and_motion": "O 91%"}, {"frequency_cm-1": 317, "symmetry": "Bg", "allowed_in": "Raman", "gruneisen_parameter": 0.47, "slope_cm-1_per_GPa": 1.9, "kinetic_energy_and_motion": "O 88%"}, {"frequency_cm-1": 334, "symmetry": "Au", "allowed_in": "infrared", "gruneisen_parameter": 0.99, "slope_cm-1_per_GPa": 4.2, "kinetic_energy_and_motion": "O 62%, Mn 23%"}, {"frequency_cm-1": 340, "symmetry": "Bu", "allowed_in": "infrared", "gruneisen_parameter": 0.81, "slope_cm-1_per_GPa": 3.5, "kinetic_energy_and_motion": "O 74%, Mn 24%"}, {"frequency_cm-1": 357, "symmetry": "Au", "allowed_in": "infrared", "gruneisen_parameter": 0.34, "slope_cm-1_per_GPa": 1.6, "kinetic_energy_and_motion": "Mn 56%, O 44%"}, {"frequency_cm-1": 364, "symmetry": "Ag", "allowed_in": "Raman", "gruneisen_parameter": 0.79, "slope_cm-1_per_GPa": 3.7, "kinetic_energy_and_motion": "O 100%"}, {"frequency_cm-1": 420, "symmetry": "Bu", "allowed_in": "infrared", "gruneisen_parameter": 1.44, "slope_cm-1_per_GPa": 7.8, "kinetic_energy_and_motion": "O 65%, Mn 21%"}, {"frequency_cm-1": 432, "symmetry": "Ag", "allowed_in": "Raman", "gruneisen_parameter": 0.98, "slope_cm-1_per_GPa": 5.5, "kinetic_energy_and_motion": "O 90%"}, {"frequency_cm-1": 433, "symmetry": "Bg", "allowed_in": "Raman", "gruneisen_parameter": 1.09, "slope_cm-1_per_GPa": 6.1, "kinetic_energy_and_motion": "O 81%, Se 19%"}, {"frequency_cm-1": 449, "symmetry": "Au", "allowed_in": "infrared", "gruneisen_parameter": 0.86, "slope_cm-1_per_GPa": 4.9, "kinetic_energy_and_motion": "O 70%, Mn 25%"}, {"frequency_cm-1": 487, "symmetry": "Ag", "allowed_in": "Raman", "gruneisen_parameter": 0.56, "slope_cm-1_per_GPa": 3.5, "kinetic_energy_and_motion": "O 98%"}, {"frequency_cm-1": 504, "symmetry": "Au", "allowed_in": "infrared", "gruneisen_parameter": 0.54, "slope_cm-1_per_GPa": 3.5, "kinetic_energy_and_motion": "O 84%"}, {"frequency_cm-1": 516, "symmetry": "Bg", "allowed_in": "Raman", "gruneisen_parameter": 0.7, "slope_cm-1_per_GPa": 4.7, "kinetic_energy_and_motion": "O 90%"}, {"frequency_cm-1": 517, "symmetry": "Bu", "allowed_in": "infrared", "gruneisen_parameter": 1.5, "slope_cm-1_per_GPa": 9.9, "kinetic_energy_and_motion": "O 89%"}, {"frequency_cm-1": 545, "symmetry": "Au", "allowed_in": "infrared", "gruneisen_parameter": 0.79, "slope_cm-1_per_GPa": 5.5, "kinetic_energy_and_motion": "Mn 71%, O 27%"}, {"frequency_cm-1": 548, "symmetry": "Bu", "allowed_in": "infrared", "gruneisen_parameter": 0.77, "slope_cm-1_per_GPa": 5.4, "kinetic_energy_and_motion": "O 74%, Mn 17%"}, {"frequency_cm-1": 767, "symmetry": "Bu", "allowed_in": "infrared", "gruneisen_parameter": 0.49, "slope_cm-1_per_GPa": 4.8, "kinetic_energy_and_motion": "O 78%, Se 22%; stretches Se–O"}, {"frequency_cm-1": 771, "symmetry": "Au", "allowed_in": "infrared", "gruneisen_parameter": 0.52, "slope_cm-1_per_GPa": 5.2, "kinetic_energy_and_motion": "O 79%, Se 21%; stretches Se–O"}, {"frequency_cm-1": 787, "symmetry": "Bg", "allowed_in": "Raman", "gruneisen_parameter": 0.58, "slope_cm-1_per_GPa": 5.8, "kinetic_energy_and_motion": "O 94%"}, {"frequency_cm-1": 809, "symmetry": "Bu", "allowed_in": "infrared", "gruneisen_parameter": 0.58, "slope_cm-1_per_GPa": 6.0, "kinetic_energy_and_motion": "O 84%, Se 16%; stretches Se–O"}, {"frequency_cm-1": 815, "symmetry": "Ag", "allowed_in": "Raman", "gruneisen_parameter": 0.5, "slope_cm-1_per_GPa": 5.3, "kinetic_energy_and_motion": "O 82%, Se 18%; stretches Se–O"}, {"frequency_cm-1": 816, "symmetry": "Bg", "allowed_in": "Raman", "gruneisen_parameter": 0.51, "slope_cm-1_per_GPa": 5.3, "kinetic_energy_and_motion": "O 81%, Se 19%; stretches Se–O"}, {"frequency_cm-1": 824, "symmetry": "Au", "allowed_in": "infrared", "gruneisen_parameter": 0.37, "slope_cm-1_per_GPa": 3.9, "kinetic_energy_and_motion": "O 98%; stretches Se–O"}, {"frequency_cm-1": 842, "symmetry": "Ag", "allowed_in": "Raman", "gruneisen_parameter": 0.38, "slope_cm-1_per_GPa": 4.1, "kinetic_energy_and_motion": "O 100%; stretches Se–O"}, {"frequency_cm-1": 905, "symmetry": "Bg", "allowed_in": "Raman", "gruneisen_parameter": 0.49, "slope_cm-1_per_GPa": 5.7, "kinetic_energy_and_motion": "O 88%; stretches Se–O"}], "bulk_modulus_GPa": 78, "percent_change_of_axes_for_1_percent_of_volume": {"a": 0.61, "b": 0.26, "c": 0.24}}, "structure": {"cell": {"a": 6.434, "b": 8.359, "c": 6.822, "beta": 113.72}, "sites": [["Mn", "4a", 0, 0, 0], ["Se", "4e", 0, 0.3172, 0.25], ["O", "4e", 0, 0.9349, 0.25], ["O", "8f", 0.118, 0.2091, 0.1193], ["O", "8f", 0.1895, 0.4323, 0.4322]], "relaxed_in": "r²SCAN+U (U = 1.7 eV on Mn)", "starting_structure": "a calculated one from the Materials Project"}, "ground_state": {"method": "r²SCAN+U", "program": "dft", "energy_above_hull_meV_per_atom": 108, "magnetic_order": "antiferromagnetic"}, "notes_on_the_results": {"notes": ["A separate calculation of its harmonic spectrum, by frozen waves, found no imaginary mode at its own wavevectors."]}, "run_times": {"this_property": ["r²SCAN+U relaxation in a fixed cell, 7 runs (14 atoms, 245 k-points, spin-polarised): from 21 s (1 step) to 63 s (5 steps) on 16 vCPUs (AMD EPYC), summing to 5.3 min.", "r²SCAN+U finite-difference Γ-point phonons with their ground state, 3 runs (14 atoms, 144 k-points, spin-polarised): 4.5 to 19 min each on 16 vCPUs, summing to 42 min.", "Together these used 13 vCPU-hours."]}}